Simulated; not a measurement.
{"formula": "VMoO5", "space_group": "Cm", "property": "a calculation that gave no result", "of": {"calculation": "magnetocrystalline anisotropy", "settings": {"functional": "r2SCAN", "self-consistent": false}}, "method": {"name": "magnetocrystalline anisotropy, for the crystal as relaxed in r²SCAN+U+rVV10 (U = 1 eV on V and 2.7 eV on Mo)", "program": "dft"}, "notes": ["The remaining notes are on the crystal's structure and ground state.", "r²SCAN+U+rVV10 can choose the wrong magnetic order, or give one to a crystal that really has none.", "A U can give moments to a compound with one d electron that really has none, as it does the metal SrVO₃, and VO₂, whose ions really pair."], "caution": "The crystal's structure or ground state is in some doubt; see the notes after the results.", "structure": {"cell": {"a": 11.805, "b": 3.73, "c": 4.093, "beta": 89.12}, "sites": [["V", "2a", 0, 0, 0], ["Mo", "2a", 0.2999, 0, 0.7916], ["O", "2a", -0.0022, 0, 0.3886], ["O", "2a", 0.1445, 0, 0.897], ["O", "2a", 0.2958, 0, 0.3782], ["O", "2a", 0.4657, 0, 0.9024], ["O", "2a", 0.8312, 0, 0.8999]], "relaxed_in": "r²SCAN+U+rVV10 (U = 1 eV on V and 2.7 eV on Mo)", "starting_structure": "a calculated one from the Materials Project"}, "ground_state": {"method": "r²SCAN+U+rVV10", "program": "dft", "energy_above_hull_meV_per_atom": 42, "magnetic_order": "ferromagnetic", "kind_of_order_is_decided_in_this_method": false}, "notes_on_the_results": {"notes": ["The anisotropy is not settled, since second variation couldn't be solved, and self-consistent runs alone aren't made for an order of so low a symmetry. The finest k-mesh has 192 points, with a smearing of 0.05 eV.", "The remaining notes are on the crystal's structure and ground state.", "The crystal's strongest bonds, judged by their lengths, formed layers before its relaxation, and now form a three-dimensional network.", "The crystal lies 42 meV per atom above another structure of this formula, one from our own calculations in space group P4/n.", "Another structure of this formula, one from the Materials Project in space group P4/n, lies 21 meV per atom below the crystal.", "The magnetic order is undecided, since the lowest states are too close to rank with confidence.", "The gap depends on the order: in r²SCAN+U+rVV10 and on the same k-points, another state, with opposed spins and no net moment, has a gap that is 0.09 eV wider.", "The gap in r²SCAN+U+rVV10 may be too narrow, but a U on Mo or W can also open a gap in a crystal that is really a metal."]}, "run_times": {"this_calculation": ["r²SCAN single point with force-theorem magnetic anisotropy, stopped by an error (7 atoms, 100 k-points, spin-polarised): 17 s on 16 vCPUs (AMD EPYC).", "r²SCAN single point, 2 runs (7 atoms, spin-polarised): 22 s (100 k-points) and 40 s (192 k-points) on 4 vCPUs (AMD EPYC).", "pymatgen, Ewald sums of magnetic dipoles: 1 s on 4 vCPUs (AMD EPYC).", "Together these used 8.7 vCPU-minutes."]}}